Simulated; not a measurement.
{"formula": "BaAu2", "space_group": "I4_1/amd", "property": "relaxed structure and formation energy", "method": {"name": "r²SCAN", "program": "our DFT code", "known_error": "On alloys and other crystals with few anions or none in our tests, it missed measured formation enthalpies by 0.05 eV per atom and volumes by 1.5% on average. Its competing phases and elements may have used any of our builds. Put on one zero, their energies agreed within 0.13 meV per atom in nine of ten, but about one magnetic run in fifty ended in another state."}, "notes": ["A learned potential took the relaxation's first steps, and DFT finished it. No distortion of lower symmetry was looked for, except any that an order of spins or orbitals brings, so the crystal may be unstable against one.", "The values with spin–orbit coupling rest on a further run, with no atom moved. All the others leave it out. In our tests on six compounds, our DFT code and VASP differed by 0.01 eV per atom on average in the coupling's effect on the formation energy.", "The hull is built from a list of measured and predicted phases of these elements, in the same method. Most of those were relaxed by a learned potential and then loosely by DFT, which in a few left the potential's cell as it was.", "In our tests the cohesive energies of 22 transition metals missed by 0.4 eV per atom on average, and a compound carries its elements' errors in proportion.", "The states at the Fermi level are averaged over about 0.1 eV.", "The formation energy is relative to bcc Ba and fcc Au."], "values": {"formation_energy_eV_per_atom": -0.798, "energy_above_hull_meV_per_atom": 18, "cohesive_energy_eV_per_atom": 3.76, "band_gap_eV": 0.0, "states_at_fermi_level_per_eV_per_atom": 0.38, "unenhanced_sommerfeld_coefficient_mJ_per_K2_per_mol_of_atoms": 0.89, "density_g_per_cm3": 10.11, "volume_Å3_per_atom": 29.08, "magnetic_order": "none", "formation_energy_with_spin_orbit_eV_per_atom": -0.788, "band_gap_with_spin_orbit_eV": 0.0, "states_at_fermi_level_with_spin_orbit_per_eV_per_atom": 0.41, "dimensions_of_bonding": 3, "is_polar": false, "nearest_neighbours_Å": {"Au–Au": 2.73, "Ba–Au": 3.46}, "neighbours": {"Ba": "12 Au (8 at 3.46 and 4 at 3.71 Å)", "Au": "3 Au (1 at 2.73 and 2 at 2.75 Å) and 6 Ba (4 at 3.46 and 2 at 3.71 Å)"}, "lowest_mixture_of_other_formulas": [{"formula": "Ba3Au5", "space_group": "Cmcm", "share_of_atoms": 0.593, "formation_energy_eV_per_atom": -0.81, "structure_is_by_analogy": true}, {"formula": "Ba3Au8", "space_group": "Immm", "share_of_atoms": 0.407, "formation_energy_eV_per_atom": -0.672, "structure_is_from": "Alexandria"}], "energy_above_that_mixture_meV_per_atom": -45}, "measured": ["Measured on BaAu2 (P6/mmm): volume 27.44 Å³/atom (diffraction)."], "structure": {"origin_choice": 2, "cell": {"a": 4.493, "c": 17.288}, "sites": [["Ba", "4a", 0, 0.75, 0.125], ["Au", "8e", 0, 0.25, 0.2959]], "relaxed_in": "r²SCAN", "before_relaxation": {"source": "a calculated one from the Alexandria database", "space_group": "I4_1/amd", "origin_choice": 2, "cell": {"a": 4.547, "c": 17.481}, "sites": [["Ba", "4a", 0, 0.75, 0.125], ["Au", "8e", 0, 0.25, 0.2959]]}}, "notes_on_the_results": {"notes": ["The crystal lies 18 meV per atom above another structure of this formula, a measured one (COD 1510358) in space group P6/mmm. That structure has a formation energy of −0.816 eV per atom and 28.3 Å³ per atom, and is listed with 3 atoms in its primitive cell. On its own mesh of k-points, that structure's gap is zero in r²SCAN.", "No lower state came from starting with parallel spins."]}, "run_times": {"relaxation_and_ground_state": ["The learned potential PET-MAD, first guess at the structure, which DFT may not use (6 atoms): 11 s on 4 vCPUs (Intel Xeon).", "Our DFT code, r²SCAN single point, 5 runs (6 atoms): from 9 s (243 k-points, light settings) to 15 s (512 k-points) on 4 vCPUs (Intel Xeon), summing to 61 s.", "Our DFT code, r²SCAN relaxation (6 atoms, 243 k-points, 4 steps): 14 s on 4 vCPUs (Intel Xeon).", "Our DFT code, r²SCAN single point with band energies (6 atoms, 243 k-points, bands at 127 k-points): 18 s on 4 vCPUs (Intel Xeon).", "Our DFT code, r²SCAN single point with density of states (6 atoms, 147 k-points, 1,176-point k-mesh for the density of states): 22 s on 4 vCPUs (Intel Xeon).", "Our DFT code, r²SCAN+SOC single point with density of states (6 atoms, 147 k-points, 1,176-point k-mesh for the density of states): 15 s on 16 vCPUs (Intel Xeon).", "Together these used 12 vCPU-minutes."]}}